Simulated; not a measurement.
{"series": "H₂ molecules in amorphous In–Ga–Zn oxides with In:Ga = 1:2", "what_changes": "Zn's share of the cations, and the rate of cooling where the members' names differ in it", "about": "These values are gathered from the members' own records, and the series may have further members that aren't given here. A pair of members is compared in the methods that have both. The methods disagree on it if two put it in opposite orders, each by more than any stated margin, and it's otherwise too close to tell if one is within that margin. Signs are counted likewise. A percentage is null where the mean size is within the margin. Agreement between methods doesn't show that they're right.", "quantities": [{"quantity": "the mean over sites of the formation energy at charge 0, where H₂ stays whole, in eV", "methods_and_checks": ["Plane-wave PAW DFT, in periodic amorphous cells of about 72 metal atoms that a learned potential quenched and r²SCAN relaxed. r²SCAN found the structures, and the hybrids are single points there. DD-PBE0 has 1/ε∞ of exact exchange, and HISS is a double range-separated hybrid. \"HSE06, relaxed\" is no single point, but has each structure converged again in HSE06. At each charge DFT relaxed starting structures about the site, and for a full shell that stayed there a learned potential proposed more. The lowest form at the site was taken, which needn't be the lowest in the cell. Where hops were searched, it then settled, step by step, into any lower minimum that it reaches with its electrons kept, either over less than 0.2 eV or, if that minimum is no hop away, by a way no higher than its lowest hop. Values are for the settled form unless they say otherwise. Only intact H₂ was searched, and a split pair may lie lower. Its turning is treated as a harmonic vibration, which is crude in a wide void. A formation energy has the Fermi level at the conduction edge, counts O from ½O₂ and H from ½H₂ at rest, and has Kumagai and Oba's correction for a charge's images. A level (q/q′) is the Fermi level at which those charges tie. Levels are counted from the same method's conduction edge in the perfect cell, with its atoms at rest, so a negative one is in the gap and a positive one in the band. A site that has no such form, as one that traps nothing, has no value. Two sites of a cell that give the same values, as where they lead to one form, count once. The methods share their sites, so they can agree on a difference that is only the sites' scatter, and the margin is only about one standard error of a difference. From each method's conduction edge, 29 levels lay on average 0.57 eV higher in r²SCAN than in the RPA with G₀W₀'s edge, and 0.40 higher in HSE06 (19 and 14% of G₀W₀'s gap). DD-PBE0's and HISS's differed from the RPA's by 2 and 5% of it (root mean squares), though their gaps are 17% wider. In a larger sample r²SCAN's offset from the RPA was about 60% greater in Ga₂O₃ than in In-rich films, and HSE06's 35% (from seven and eight levels), so both probably understate a fall in levels with Ga. Shallow forms may ionise in a larger cell, and are commonest in films with little Ga. We found no measured energy of H₂ in such a film, so that is unchecked. In crystalline ZnO, r²SCAN's harmonic H–H stretch was 1.4% under the one that measured lines imply."], "members": [{"member": "In:Ga:Zn = 1:2:0, cooled at 10 K/ps", "note": "Over 8 of 8 sites, with a standard error of about 0.04.", "r²SCAN": 0.24, "HSE06": 0.35, "DD-PBE0": 0.33, "HISS": 0.27, "HSE06, relaxed": 0.35}, {"member": "In:Ga:Zn = 1:2:1, cooled at 10 K/ps", "note": "Over 8 of 8 sites, with a standard error of about 0.03.", "r²SCAN": 0.1, "HSE06": 0.21, "DD-PBE0": 0.19, "HISS": 0.15, "HSE06, relaxed": 0.21}], "agreement": {"margin": 0.06, "all methods": {"on_each_member's_sign": {"agree": 2, "disagree": 0}, "on_each_pair's_order": {"agree": 1, "disagree": 0}}, "HSE06 against r²SCAN": {"on_each_member's_sign": {"agree": 2, "disagree": 0}, "on_each_pair's_order": {"agree": 1, "disagree": 0}, "mean_difference": 0.11, "mean_absolute_difference_as_percent_of_the_mean_size": 64.7, "mean_absolute_difference_in_changes_between_members_as_percent_of_their_mean_size": 0.0}, "DD-PBE0 against r²SCAN": {"on_each_member's_sign": {"agree": 2, "disagree": 0}, "on_each_pair's_order": {"agree": 1, "disagree": 0}, "mean_difference": 0.09, "mean_absolute_difference_as_percent_of_the_mean_size": 52.9, "mean_absolute_difference_in_changes_between_members_as_percent_of_their_mean_size": 0.0}, "HISS against r²SCAN": {"on_each_member's_sign": {"agree": 2, "disagree": 0}, "on_each_pair's_order": {"agree": 1, "disagree": 0}, "mean_difference": 0.04, "mean_absolute_difference_as_percent_of_the_mean_size": 23.5, "mean_absolute_difference_in_changes_between_members_as_percent_of_their_mean_size": 14.3}, "HSE06, relaxed against r²SCAN": {"on_each_member's_sign": {"agree": 2, "disagree": 0}, "on_each_pair's_order": {"agree": 1, "disagree": 0}, "mean_difference": 0.11, "mean_absolute_difference_as_percent_of_the_mean_size": 64.7, "mean_absolute_difference_in_changes_between_members_as_percent_of_their_mean_size": 0.0}}}, {"quantity": "the mean over sites of the barrier of the lowest hop found at charge 0 (from H₂ to one H on metal and a hydroxyl), in eV", "methods_and_checks": ["Plane-wave PAW DFT, in periodic amorphous cells of about 72 metal atoms that a learned potential quenched and r²SCAN relaxed. r²SCAN found the structures, and the hybrids are single points there. DD-PBE0 has 1/ε∞ of exact exchange, and HISS is a double range-separated hybrid. \"HSE06, relaxed\" is no single point, but has each structure converged again in HSE06. At each charge DFT relaxed starting structures about the site, and for a full shell that stayed there a learned potential proposed more. The lowest form at the site was taken, which needn't be the lowest in the cell. Where hops were searched, it then settled, step by step, into any lower minimum that it reaches with its electrons kept, either over less than 0.2 eV or, if that minimum is no hop away, by a way no higher than its lowest hop. Values are for the settled form unless they say otherwise. Only intact H₂ was searched, and a split pair may lie lower. Its turning is treated as a harmonic vibration, which is crude in a wide void. A hop moves an O or H by over 1.5 Å to another site, or changes what an H is bonded to. It keeps any trapped electrons at every minimum and saddle on its way, and in r²SCAN has a barrier back of at least 0.15 eV. Its barrier is r²SCAN's highest saddle over the start, with no zero-point energy or correction for images. Where it has several, those within 0.1 eV of that one were tested too, and some lower ones, as where its prefactor is large. Its rate adds the waiting time over any of them that lengthens the wait by a quarter or more in some method. An untested one may still be the slowest. A rate is along that one way, and counts no time in any minimum but the start. A hop's end may fall further. A single hop may be undone, so these aren't the activation energies of diffusion. A hop is a site's lowest of its sort in r²SCAN, even where the defect would sooner ionise. A site has no value where none of that sort was converged, and may have none where its search suggests a lower one, so those that have one needn't be typical. Nor has it one in a method in which the hop is shallow, with a filled level at its start or a counted saddle over the conduction edge or within 0.3 eV of it. Two sites of a cell that give the same values, as where they lead to one form, count once. The methods share their sites, so they can agree on a difference that is only the sites' scatter, and the margin is only about one standard error of a difference. Against the RPA at the same structures, 36 barriers of defects with H were on average 12% lower in r²SCAN, and 7 to 8% in HSE06 and DD-PBE0, while HISS's scattered by 12%. For 24 of bare vacancies, the root mean square difference was 5% in HSE06 and DD-PBE0, 10% in r²SCAN and 14% in HISS. Converged again in cells eight times as large, in r²SCAN at the lower cutoff, 61 barriers moved by 0.10 eV (root mean square; 12% of their mean), and most where the defect rearranges the film widely. Nine more had saddles whose filled level lay over r²SCAN's conduction edge or within 0.3 eV of it, and at least four of those ionised. Even with their electrons kept at the defect, the nine fell by 25% on average (17% in HSE06 at those structures), and two by over 75%. We found no measured barrier or rate that is known to be this defect's, so these values are unchecked. Models of films' anneals and transistors' drift that were built on like calculations have missed their tests against measurements."], "members": [{"member": "In:Ga:Zn = 1:2:0, cooled at 10 K/ps", "note": "Over 8 of 8 sites, with a standard error of about 0.07.", "r²SCAN": 0.69, "HSE06": 0.71, "DD-PBE0": 0.73, "HISS": 0.82, "HSE06, relaxed": 0.71}, {"member": "In:Ga:Zn = 1:2:1, cooled at 10 K/ps", "note": "Over 7 of 8 sites, with a standard error of about 0.09.", "r²SCAN": 0.55, "HSE06": 0.56, "DD-PBE0": 0.57, "HISS": 0.62, "HSE06, relaxed": 0.56}], "agreement": {"margin": 0.13, "all methods": {"on_each_member's_sign": {"agree": 2, "disagree": 0}, "on_each_pair's_order": {"agree": 1, "disagree": 0}}, "HSE06 against r²SCAN": {"on_each_member's_sign": {"agree": 2, "disagree": 0}, "on_each_pair's_order": {"agree": 1, "disagree": 0}, "mean_difference": 0.015, "mean_absolute_difference_as_percent_of_the_mean_size": 2.4, "mean_absolute_difference_in_changes_between_members_as_percent_of_their_mean_size": 7.1}, "DD-PBE0 against r²SCAN": {"on_each_member's_sign": {"agree": 2, "disagree": 0}, "on_each_pair's_order": {"agree": 1, "disagree": 0}, "mean_difference": 0.03, "mean_absolute_difference_as_percent_of_the_mean_size": 4.8, "mean_absolute_difference_in_changes_between_members_as_percent_of_their_mean_size": 14.3}, "HISS against r²SCAN": {"on_each_member's_sign": {"agree": 2, "disagree": 0}, "on_each_pair's_order": {"agree": 1, "disagree": 0}, "mean_difference": 0.1, "mean_absolute_difference_as_percent_of_the_mean_size": 16.1, "mean_absolute_difference_in_changes_between_members_as_percent_of_their_mean_size": 42.9}, "HSE06, relaxed against r²SCAN": {"on_each_member's_sign": {"agree": 2, "disagree": 0}, "on_each_pair's_order": {"agree": 1, "disagree": 0}, "mean_difference": 0.015, "mean_absolute_difference_as_percent_of_the_mean_size": 2.4, "mean_absolute_difference_in_changes_between_members_as_percent_of_their_mean_size": 7.1}}}, {"quantity": "the mean over sites of log10 of the rate per second of the lowest hop found at charge 0 (from H₂ to one H on metal and a hydroxyl), at 400 °C", "methods_and_checks": ["Plane-wave PAW DFT, in periodic amorphous cells of about 72 metal atoms that a learned potential quenched and r²SCAN relaxed. r²SCAN found the structures, and the hybrids are single points there. DD-PBE0 has 1/ε∞ of exact exchange, and HISS is a double range-separated hybrid. \"HSE06, relaxed\" is no single point, but has each structure converged again in HSE06. At each charge DFT relaxed starting structures about the site, and for a full shell that stayed there a learned potential proposed more. The lowest form at the site was taken, which needn't be the lowest in the cell. Where hops were searched, it then settled, step by step, into any lower minimum that it reaches with its electrons kept, either over less than 0.2 eV or, if that minimum is no hop away, by a way no higher than its lowest hop. Values are for the settled form unless they say otherwise. Only intact H₂ was searched, and a split pair may lie lower. Its turning is treated as a harmonic vibration, which is crude in a wide void. A hop moves an O or H by over 1.5 Å to another site, or changes what an H is bonded to. It keeps any trapped electrons at every minimum and saddle on its way, and in r²SCAN has a barrier back of at least 0.15 eV. Its barrier is r²SCAN's highest saddle over the start, with no zero-point energy or correction for images. Where it has several, those within 0.1 eV of that one were tested too, and some lower ones, as where its prefactor is large. Its rate adds the waiting time over any of them that lengthens the wait by a quarter or more in some method. An untested one may still be the slowest. A rate is along that one way, and counts no time in any minimum but the start. A hop's end may fall further. A single hop may be undone, so these aren't the activation energies of diffusion. A hop is a site's lowest of its sort in r²SCAN, even where the defect would sooner ionise. A site has no value where none of that sort was converged, and may have none where its search suggests a lower one, so those that have one needn't be typical. Nor has it one in a method in which the hop is shallow, with a filled level at its start or a counted saddle over the conduction edge or within 0.3 eV of it. Rates are from harmonic transition-state theory with quantum modes and no thermal expansion, times Skodje and Truhlar's tunnelling factor for a parabolic barrier. A prefactor is one saddle's rate divided by exp(−barrier/kT), so it includes the zero-point energy, which the barrier leaves out. Every method's rate has r²SCAN's prefactor, in which any other mode within 15 cm⁻¹ of zero counts as 15. Two sites of a cell that give the same values, as where they lead to one form, count once. The methods share their sites, so they can agree on a difference that is only the sites' scatter, and the margin is only about one standard error of a difference. Against the RPA at the same structures, 36 barriers of defects with H were on average 12% lower in r²SCAN, and 7 to 8% in HSE06 and DD-PBE0, while HISS's scattered by 12%. For 24 of bare vacancies, the root mean square difference was 5% in HSE06 and DD-PBE0, 10% in r²SCAN and 14% in HISS. Converged again in cells eight times as large, in r²SCAN at the lower cutoff, 61 barriers moved by 0.10 eV (root mean square; 12% of their mean), and most where the defect rearranges the film widely. Nine more had saddles whose filled level lay over r²SCAN's conduction edge or within 0.3 eV of it, and at least four of those ionised. Even with their electrons kept at the defect, the nine fell by 25% on average (17% in HSE06 at those structures), and two by over 75%. We found no measured barrier or rate that is known to be this defect's, so these values are unchecked. Models of films' anneals and transistors' drift that were built on like calculations have missed their tests against measurements."], "members": [{"member": "In:Ga:Zn = 1:2:0, cooled at 10 K/ps", "note": "Over 8 of 8 sites, with a standard error of about 0.53.", "r²SCAN": 7.6, "HSE06": 7.4, "DD-PBE0": 7.2, "HISS": 6.5, "HSE06, relaxed": 7.4}, {"member": "In:Ga:Zn = 1:2:1, cooled at 10 K/ps", "note": "Over 7 of 8 sites, with a standard error of about 0.66.", "r²SCAN": 7.9, "HSE06": 7.8, "DD-PBE0": 7.7, "HISS": 7.3, "HSE06, relaxed": 7.7}], "agreement": {"margin": 0.93, "all methods": {"on_each_member's_sign": {"agree": 2, "disagree": 0}, "on_each_pair's_order": {"agree": 0, "disagree": 0, "too_close_to_tell": 1}}, "HSE06 against r²SCAN": {"on_each_member's_sign": {"agree": 2, "disagree": 0}, "on_each_pair's_order": {"agree": 0, "disagree": 0, "too_close_to_tell": 1}, "mean_difference": -0.15, "mean_absolute_difference_as_percent_of_the_mean_size": 1.9, "mean_absolute_difference_in_changes_between_members_as_percent_of_their_mean_size": null}, "DD-PBE0 against r²SCAN": {"on_each_member's_sign": {"agree": 2, "disagree": 0}, "on_each_pair's_order": {"agree": 0, "disagree": 0, "too_close_to_tell": 1}, "mean_difference": -0.3, "mean_absolute_difference_as_percent_of_the_mean_size": 3.9, "mean_absolute_difference_in_changes_between_members_as_percent_of_their_mean_size": null}, "HISS against r²SCAN": {"on_each_member's_sign": {"agree": 2, "disagree": 0}, "on_each_pair's_order": {"agree": 0, "disagree": 0, "too_close_to_tell": 1}, "mean_difference": -0.85, "mean_absolute_difference_as_percent_of_the_mean_size": 11.0, "mean_absolute_difference_in_changes_between_members_as_percent_of_their_mean_size": null}, "HSE06, relaxed against r²SCAN": {"on_each_member's_sign": {"agree": 2, "disagree": 0}, "on_each_pair's_order": {"agree": 0, "disagree": 0, "too_close_to_tell": 1}, "mean_difference": -0.2, "mean_absolute_difference_as_percent_of_the_mean_size": 2.6, "mean_absolute_difference_in_changes_between_members_as_percent_of_their_mean_size": null}}}, {"quantity": "the mean over sites of the barrier of the lowest hop found at charge 0 (H₂ moves to another place), in eV", "methods_and_checks": ["Plane-wave PAW DFT, in periodic amorphous cells of about 72 metal atoms that a learned potential quenched and r²SCAN relaxed. r²SCAN found the structures, and the hybrids are single points there. DD-PBE0 has 1/ε∞ of exact exchange, and HISS is a double range-separated hybrid. \"HSE06, relaxed\" is no single point, but has each structure converged again in HSE06. At each charge DFT relaxed starting structures about the site, and for a full shell that stayed there a learned potential proposed more. The lowest form at the site was taken, which needn't be the lowest in the cell. Where hops were searched, it then settled, step by step, into any lower minimum that it reaches with its electrons kept, either over less than 0.2 eV or, if that minimum is no hop away, by a way no higher than its lowest hop. Values are for the settled form unless they say otherwise. Only intact H₂ was searched, and a split pair may lie lower. Its turning is treated as a harmonic vibration, which is crude in a wide void. A hop moves an O or H by over 1.5 Å to another site, or changes what an H is bonded to. It keeps any trapped electrons at every minimum and saddle on its way, and in r²SCAN has a barrier back of at least 0.15 eV. Its barrier is r²SCAN's highest saddle over the start, with no zero-point energy or correction for images. Where it has several, those within 0.1 eV of that one were tested too, and some lower ones, as where its prefactor is large. Its rate adds the waiting time over any of them that lengthens the wait by a quarter or more in some method. An untested one may still be the slowest. A rate is along that one way, and counts no time in any minimum but the start. A hop's end may fall further. A single hop may be undone, so these aren't the activation energies of diffusion. A hop is a site's lowest of its sort in r²SCAN, even where the defect would sooner ionise. A site has no value where none of that sort was converged, and may have none where its search suggests a lower one, so those that have one needn't be typical. Nor has it one in a method in which the hop is shallow, with a filled level at its start or a counted saddle over the conduction edge or within 0.3 eV of it. Two sites of a cell that give the same values, as where they lead to one form, count once. The methods share their sites, so they can agree on a difference that is only the sites' scatter, and the margin is only about one standard error of a difference. Against the RPA at the same structures, 36 barriers of defects with H were on average 12% lower in r²SCAN, and 7 to 8% in HSE06 and DD-PBE0, while HISS's scattered by 12%. For 24 of bare vacancies, the root mean square difference was 5% in HSE06 and DD-PBE0, 10% in r²SCAN and 14% in HISS. Converged again in cells eight times as large, in r²SCAN at the lower cutoff, 61 barriers moved by 0.10 eV (root mean square; 12% of their mean), and most where the defect rearranges the film widely. Nine more had saddles whose filled level lay over r²SCAN's conduction edge or within 0.3 eV of it, and at least four of those ionised. Even with their electrons kept at the defect, the nine fell by 25% on average (17% in HSE06 at those structures), and two by over 75%. We found no measured barrier or rate that is known to be this defect's, so these values are unchecked. Models of films' anneals and transistors' drift that were built on like calculations have missed their tests against measurements."], "members": [{"member": "In:Ga:Zn = 1:2:0, cooled at 10 K/ps", "note": "Over 7 of 8 sites, with a standard error of about 0.18.", "r²SCAN": 0.93, "HSE06": 0.91, "DD-PBE0": 0.91, "HISS": 0.91, "HSE06, relaxed": 0.91}, {"member": "In:Ga:Zn = 1:2:1, cooled at 10 K/ps", "note": "Over 7 of 8 sites, with a standard error of about 0.17.", "r²SCAN": 0.96, "HSE06": 0.95, "DD-PBE0": 0.95, "HISS": 0.98, "HSE06, relaxed": 0.95}], "agreement": {"margin": 0.26, "all methods": {"on_each_member's_sign": {"agree": 2, "disagree": 0}, "on_each_pair's_order": {"agree": 0, "disagree": 0, "too_close_to_tell": 1}}, "HSE06 against r²SCAN": {"on_each_member's_sign": {"agree": 2, "disagree": 0}, "on_each_pair's_order": {"agree": 0, "disagree": 0, "too_close_to_tell": 1}, "mean_difference": -0.015, "mean_absolute_difference_as_percent_of_the_mean_size": 1.6, "mean_absolute_difference_in_changes_between_members_as_percent_of_their_mean_size": null}, "DD-PBE0 against r²SCAN": {"on_each_member's_sign": {"agree": 2, "disagree": 0}, "on_each_pair's_order": {"agree": 0, "disagree": 0, "too_close_to_tell": 1}, "mean_difference": -0.015, "mean_absolute_difference_as_percent_of_the_mean_size": 1.6, "mean_absolute_difference_in_changes_between_members_as_percent_of_their_mean_size": null}, "HISS against r²SCAN": {"on_each_member's_sign": {"agree": 2, "disagree": 0}, "on_each_pair's_order": {"agree": 0, "disagree": 0, "too_close_to_tell": 1}, "mean_difference": 0.0, "mean_absolute_difference_as_percent_of_the_mean_size": 2.1, "mean_absolute_difference_in_changes_between_members_as_percent_of_their_mean_size": null}, "HSE06, relaxed against r²SCAN": {"on_each_member's_sign": {"agree": 2, "disagree": 0}, "on_each_pair's_order": {"agree": 0, "disagree": 0, "too_close_to_tell": 1}, "mean_difference": -0.015, "mean_absolute_difference_as_percent_of_the_mean_size": 1.6, "mean_absolute_difference_in_changes_between_members_as_percent_of_their_mean_size": null}}}, {"quantity": "the mean over sites of log10 of the rate per second of the lowest hop found at charge 0 (H₂ moves to another place), at 400 °C", "methods_and_checks": ["Plane-wave PAW DFT, in periodic amorphous cells of about 72 metal atoms that a learned potential quenched and r²SCAN relaxed. r²SCAN found the structures, and the hybrids are single points there. DD-PBE0 has 1/ε∞ of exact exchange, and HISS is a double range-separated hybrid. \"HSE06, relaxed\" is no single point, but has each structure converged again in HSE06. At each charge DFT relaxed starting structures about the site, and for a full shell that stayed there a learned potential proposed more. The lowest form at the site was taken, which needn't be the lowest in the cell. Where hops were searched, it then settled, step by step, into any lower minimum that it reaches with its electrons kept, either over less than 0.2 eV or, if that minimum is no hop away, by a way no higher than its lowest hop. Values are for the settled form unless they say otherwise. Only intact H₂ was searched, and a split pair may lie lower. Its turning is treated as a harmonic vibration, which is crude in a wide void. A hop moves an O or H by over 1.5 Å to another site, or changes what an H is bonded to. It keeps any trapped electrons at every minimum and saddle on its way, and in r²SCAN has a barrier back of at least 0.15 eV. Its barrier is r²SCAN's highest saddle over the start, with no zero-point energy or correction for images. Where it has several, those within 0.1 eV of that one were tested too, and some lower ones, as where its prefactor is large. Its rate adds the waiting time over any of them that lengthens the wait by a quarter or more in some method. An untested one may still be the slowest. A rate is along that one way, and counts no time in any minimum but the start. A hop's end may fall further. A single hop may be undone, so these aren't the activation energies of diffusion. A hop is a site's lowest of its sort in r²SCAN, even where the defect would sooner ionise. A site has no value where none of that sort was converged, and may have none where its search suggests a lower one, so those that have one needn't be typical. Nor has it one in a method in which the hop is shallow, with a filled level at its start or a counted saddle over the conduction edge or within 0.3 eV of it. Rates are from harmonic transition-state theory with quantum modes and no thermal expansion, times Skodje and Truhlar's tunnelling factor for a parabolic barrier. A prefactor is one saddle's rate divided by exp(−barrier/kT), so it includes the zero-point energy, which the barrier leaves out. Every method's rate has r²SCAN's prefactor, in which any other mode within 15 cm⁻¹ of zero counts as 15. Two sites of a cell that give the same values, as where they lead to one form, count once. The methods share their sites, so they can agree on a difference that is only the sites' scatter, and the margin is only about one standard error of a difference. Against the RPA at the same structures, 36 barriers of defects with H were on average 12% lower in r²SCAN, and 7 to 8% in HSE06 and DD-PBE0, while HISS's scattered by 12%. For 24 of bare vacancies, the root mean square difference was 5% in HSE06 and DD-PBE0, 10% in r²SCAN and 14% in HISS. Converged again in cells eight times as large, in r²SCAN at the lower cutoff, 61 barriers moved by 0.10 eV (root mean square; 12% of their mean), and most where the defect rearranges the film widely. Nine more had saddles whose filled level lay over r²SCAN's conduction edge or within 0.3 eV of it, and at least four of those ionised. Even with their electrons kept at the defect, the nine fell by 25% on average (17% in HSE06 at those structures), and two by over 75%. We found no measured barrier or rate that is known to be this defect's, so these values are unchecked. Models of films' anneals and transistors' drift that were built on like calculations have missed their tests against measurements."], "members": [{"member": "In:Ga:Zn = 1:2:0, cooled at 10 K/ps", "note": "Over 7 of 8 sites, with a standard error of about 1.57.", "r²SCAN": 5.1, "HSE06": 5.3, "DD-PBE0": 5.3, "HISS": 5.3, "HSE06, relaxed": 5.3}, {"member": "In:Ga:Zn = 1:2:1, cooled at 10 K/ps", "note": "Over 7 of 8 sites, with a standard error of about 1.44.", "r²SCAN": 4.9, "HSE06": 4.9, "DD-PBE0": 4.9, "HISS": 4.7, "HSE06, relaxed": 4.9}], "agreement": {"margin": 2.22, "all methods": {"on_each_member's_sign": {"agree": 2, "disagree": 0}, "on_each_pair's_order": {"agree": 0, "disagree": 0, "too_close_to_tell": 1}}, "HSE06 against r²SCAN": {"on_each_member's_sign": {"agree": 2, "disagree": 0}, "on_each_pair's_order": {"agree": 0, "disagree": 0, "too_close_to_tell": 1}, "mean_difference": 0.1, "mean_absolute_difference_as_percent_of_the_mean_size": 2.0, "mean_absolute_difference_in_changes_between_members_as_percent_of_their_mean_size": null}, "DD-PBE0 against r²SCAN": {"on_each_member's_sign": {"agree": 2, "disagree": 0}, "on_each_pair's_order": {"agree": 0, "disagree": 0, "too_close_to_tell": 1}, "mean_difference": 0.1, "mean_absolute_difference_as_percent_of_the_mean_size": 2.0, "mean_absolute_difference_in_changes_between_members_as_percent_of_their_mean_size": null}, "HISS against r²SCAN": {"on_each_member's_sign": {"agree": 2, "disagree": 0}, "on_each_pair's_order": {"agree": 0, "disagree": 0, "too_close_to_tell": 1}, "mean_difference": 0.0, "mean_absolute_difference_as_percent_of_the_mean_size": 4.0, "mean_absolute_difference_in_changes_between_members_as_percent_of_their_mean_size": null}, "HSE06, relaxed against r²SCAN": {"on_each_member's_sign": {"agree": 2, "disagree": 0}, "on_each_pair's_order": {"agree": 0, "disagree": 0, "too_close_to_tell": 1}, "mean_difference": 0.1, "mean_absolute_difference_as_percent_of_the_mean_size": 2.0, "mean_absolute_difference_in_changes_between_members_as_percent_of_their_mean_size": null}}}]}